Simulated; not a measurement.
{"formula": "BaZrPd2Sb2", "space_group": "P-3m1", "property": "band gap", "method": {"name": "HSE06, without phonons or spin–orbit coupling, but for the values that name the coupling", "program": "dft", "known_error": "In our tests HSE06 closed several narrow gaps, of up to 0.3 eV, and an optical one of 0.75 eV. A zero can also be false where the real crystal has a lower symmetry."}, "structure": {"cell": {"a": 4.567, "c": 8.155}, "sites": [["Ba", "1a", 0, 0, 0], ["Zr", "1b", 0, 0, 0.5], ["Pd", "2d", "1/3", "2/3", 0.3605], ["Sb", "2d", "1/3", "2/3", 0.7209]], "relaxed_in": "r²SCAN+rVV10", "starting_structure": "a calculated one from the Alexandria database"}, "values": {"band_gap_eV": 0.0, "band_gap_with_spin_orbit_eV": 0.0}, "ground_state": {"method": "r²SCAN+rVV10", "program": "dft", "energy_above_hull_meV_per_atom": 0, "band_gap_eV": 0.0, "band_gap_with_spin_orbit_eV": 0.0, "magnetic_order": "none"}, "notes_on_the_results": {"notes": ["When HSE06 is made self-consistent with spin–orbit coupling, there is still no gap."]}, "run_times": {"this_property": ["HSE06 single point with band energies (6 atoms, 144 k-points, bands at 3 k-points): 26 s on 16 vCPUs (AMD EPYC).", "r²SCAN+SOC single point with band energies (6 atoms, 243 k-points, with a search for the band edges over many further k-points): 10 s on 16 vCPUs (AMD EPYC).", "HSE06+SOC single point (6 atoms, 144 k-points): 1.9 min on 16 vCPUs (AMD EPYC).", "r²SCAN single point, 2 runs (6 atoms): 6 s (75 k-points) and 15 s (726 k-points) on 4 vCPUs (AMD EPYC).", "r²SCAN single point with band energies (6 atoms, 375 k-points, bands at 208 k-points): 16 s on 4 vCPUs (AMD EPYC).", "Together these used 43 vCPU-minutes."]}}